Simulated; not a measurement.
{"formula": "Sr3GaTi2O9", "space_group": "P-3m1", "property": "relaxed structure and formation energy", "method": {"name": "r²SCAN", "program": "dft", "known_error": "On oxides and halides in our tests, it missed measured formation enthalpies by 0.07 eV per atom and volumes by 1% on average. Its competing phases and elements may have used any of our builds. Put on one zero, their energies agreed within 0.13 meV per atom in nine of ten, but about one magnetic run in fifty ended in another state."}, "notes": ["A learned potential took the relaxation's first steps, and DFT finished it. No distortion of lower symmetry was looked for, except any that an order of spins or orbitals brings, so the crystal may be unstable against one.", "The hull is built from a list of measured and predicted phases of these elements, in the same method. Most of those were relaxed by a learned potential and then loosely by DFT, which in a few left the potential's cell as it was.", "In our tests the cohesive energies of 22 transition metals missed by 0.4 eV per atom on average, and a compound carries its elements' errors in proportion.", "The states at the Fermi level are averaged over about 0.1 eV.", "A label such as Sr1 counts that element's sites, in the structure's order.", "Our list of phases has no other structure of this formula, so none was compared.", "r²SCAN can give a metal moments that are too large, or that the real one lacks, and can choose the wrong order."], "caution": "Some of these results are doubtful; see the notes after them.", "values": {"formation_energy_eV_per_atom": -3.045, "energy_above_hull_meV_per_atom": 42, "cohesive_energy_eV_per_atom": 5.92, "band_gap_eV": 0.0, "states_at_fermi_level_per_eV_per_atom": 0.29, "unenhanced_sommerfeld_coefficient_mJ_per_K2_per_mol_of_atoms": 0.68, "density_g_per_cm3": 5.31, "volume_Å3_per_atom": 11.92, "magnetic_order": "ferromagnetic", "kind_of_order_is_decided_in_this_method": false, "net_moment_μB_per_formula_unit": 0.97, "dimensions_of_bonding": 3, "is_polar": false, "nearest_neighbours_Å": {"Ti–O": 1.92, "Ga–O": 1.96, "Sr–O": 2.76}, "neighbours": {"Sr1": "12 O at 2.76 Å [SrO₁₂ cuboctahedron]", "Sr2": "12 O (9 at 2.76 and 3 at 2.77 Å) [SrO₁₂ cuboctahedron]", "Ga": "6 O at 1.96 Å [GaO₆ octahedron]", "Ti": "6 O (3 at 1.92 and 3 at 1.98 Å) [TiO₆ octahedron]", "O1": "2 Ti at 1.98 Å (180° apart) and 4 Sr at 2.76 Å", "O2": "1 Ti at 1.92 Å, 1 Ga at 1.96 Å (Ti–O–Ga 179°) and 4 Sr (3 at 2.76 and 1 at 2.77 Å)"}, "shortest_distances_of_other_pairs_Å": {"Sr–Ti": 3.34, "Sr–Ga": 3.38, "Ga–Ti": 3.88, "Sr–Sr": 3.91, "Ti–Ti": 3.96}, "lowest_mixture_of_other_formulas": [{"formula": "SrTiO3", "space_group": "I4/mcm", "share_of_atoms": 0.667, "formation_energy_eV_per_atom": -3.454, "structure_is_from": "the Materials Project"}, {"formula": "Sr3Ga4O9", "space_group": "P-1", "share_of_atoms": 0.267, "formation_energy_eV_per_atom": -2.548, "structure_is_from": "the Materials Project"}, {"formula": "SrO2", "space_group": "C2/c", "share_of_atoms": 0.05, "formation_energy_eV_per_atom": -2.097, "structure_is_from": "OQMD"}, {"formula": "O2", "space_group": "C2/m", "share_of_atoms": 0.017, "formation_energy_eV_per_atom": -0.028, "structure_is_from": "the Materials Project"}], "energy_above_that_mixture_meV_per_atom": 42}, "structure": {"cell": {"a": 5.524, "c": 6.767}, "sites": [["Sr", "1a", 0, 0, 0], ["Sr", "2d", "1/3", "2/3", 0.333], ["Ga", "1b", 0, 0, 0.5], ["Ti", "2d", "1/3", "2/3", 0.8265], ["O", "3e", 0.5, 0, 0], ["O", "6i", 0.1673, 0.8327, 0.6681]], "relaxed_in": "r²SCAN", "before_relaxation": {"source": "a calculated one from the Alexandria database", "space_group": "P-3m1", "cell": {"a": 5.583, "c": 6.84}, "sites": [["Sr", "1a", 0, 0, 0], ["Sr", "2d", "1/3", "2/3", 0.3327], ["Ga", "1b", 0, 0, 0.5], ["Ti", "2d", "1/3", "2/3", 0.8269], ["O", "3e", 0.5, 0, 0], ["O", "6i", 0.1676, 0.8324, 0.6686]]}}, "notes_on_the_results": {"notes": ["Through its 12 O, Sr1 shares faces with 6 Sr, 2 Ga and 6 Ti, and corners with 12 Sr. Through its 12 O, Sr2 shares faces with 6 Sr, 3 Ga and 5 Ti, and corners with 12 Sr. Through its 6 O, Ga shares faces with 8 Sr, and corners with 6 Ti. Through its 6 O, Ti shares faces with 8 Sr, and corners with 3 Ga and 3 Ti (Ti–O–Ti 180°).", "The formation energy is relative to fcc Sr (ferromagnetic in r²SCAN, unlike the real metal; the moments lower that metal by about 8 meV per Sr atom), α-Ga, ω-Ti (lower in r²SCAN than its usual form) and O₂ molecules.", "The SrO₂ in the mixture lies 9 meV per atom below a measured form, which is in space group I4/mmm (COD 1010114).", "The magnetic order is undecided, since the lowest states are too close to rank with confidence.", "Its Fermi level lies about 0.3 eV below a gap of about 2.9 eV, with 1 hole between them for every 15 atoms. The crystal's carriers and moments are those of holes in its anions' p bands. A functional without exact exchange spreads such holes too far, and so can a hybrid on the same symmetric structure. A real crystal would probably trap them, on single anions or in bonds between two, and not be a magnetic metal."]}, "run_times": {"relaxation_and_ground_state": ["The learned potential PET-MAD, first guess at the structure, which DFT may not use (15 atoms): 10 s on 4 vCPUs (AMD EPYC).", "r²SCAN single point, 6 runs (15 atoms): from 5 s (135 k-points, light settings) to 16 s (135 k-points, spin-polarised, light settings) on 4 vCPUs, summing to 67 s.", "r²SCAN single point, 5 runs (spin-polarised): from 11 s to 17 s (both of those: 30 atoms, 72 k-points, light settings) on 16 vCPUs (AMD EPYC), summing to 66 s.", "r²SCAN relaxation (15 atoms, 288 k-points, 5 steps): 10 s on 16 vCPUs (AMD EPYC).", "r²SCAN single point with band energies, 2 runs (15 atoms, 486 k-points, spin-polarised): 16 s (bands at 13 k-points) and 21 s (bands at 131 k-points) on 16 vCPUs (AMD EPYC).", "Together these used 35 vCPU-minutes."]}}